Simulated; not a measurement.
{"formula": "YMg6Cu6", "space_group": "Immm", "property": "electric field gradients and quadrupole couplings", "method": {"name": "r²SCAN", "program": "dft", "known_error": "In our tests on 74 crystals, 83 quadrupole couplings of various elements lay typically 10% from the measured ones, and within 25% four times in five, though small ones can be far off."}, "notes": ["The gradients are for atoms at rest. Vzz is the tensor's principal value of largest size. A coupling is the size of eQVzz/h, for the isotope's tabulated quadrupole moment Q (Stone, IAEA, INDC(NDS)-0833, 2021). A site's number counts its element's sites in the structure's order."], "caution": "Some of these results are doubtful; see the notes after them.", "values": {"sites": {"Y": {"Vzz_1e21_V_per_m2": -1.55, "asymmetry": 0.78}, "Mg1": {"Vzz_1e21_V_per_m2": 1.45, "asymmetry": 0.04, "isotope": "25Mg", "quadrupole_coupling_size_MHz": 6.98, "highest_NQR_line_MHz": 2.09}, "Mg2": {"Vzz_1e21_V_per_m2": -0.89, "asymmetry": 0.36, "isotope": "25Mg", "quadrupole_coupling_size_MHz": 4.29, "highest_NQR_line_MHz": 1.26}, "Mg3": {"Vzz_1e21_V_per_m2": -1.37, "asymmetry": 0.06, "isotope": "25Mg", "quadrupole_coupling_size_MHz": 6.6, "highest_NQR_line_MHz": 1.98}, "Cu1": {"Vzz_1e21_V_per_m2": -3.02, "asymmetry": 0.75, "Vzz_axis": "along c", "isotope": "63Cu", "quadrupole_coupling_size_MHz": 16.1, "highest_NQR_line_MHz": 8.75}, "Cu2": {"Vzz_1e21_V_per_m2": 3.76, "asymmetry": 0.42, "Vzz_axis": "at 78° to its shortest bond (to Cu)", "isotope": "63Cu", "quadrupole_coupling_size_MHz": 20.0, "highest_NQR_line_MHz": 10.3}}}, "structure": {"cell": {"a": 5.152, "b": 9.081, "c": 9.175}, "sites": [["Y", "2a", 0, 0, 0], ["Mg", "4g", 0, 0.3385, 0], ["Mg", "4i", 0, 0, 0.3473], ["Mg", "4j", 0.5, 0, 0.1908], ["Cu", "4h", 0, 0.2729, 0.5], ["Cu", "8k", 0.25, 0.25, 0.25]], "relaxed_in": "r²SCAN", "starting_structure": "a calculated one from the Alexandria database"}, "ground_state": {"method": "r²SCAN", "program": "dft", "energy_above_hull_meV_per_atom": 53, "magnetic_order": "none"}, "notes_on_the_results": {"notes": ["At Cu1, a coarser mesh of k-points changes the gradient by 7%.", "By Löwdin's projections, Cu1's d orbitals hold 9.82 electrons, and dxy + dx²−y² − (dxz + dyz)/2 − dz² is 0.00, with z along the axis of Vzz; Cu2's d orbitals hold 9.82 electrons, and dxy + dx²−y² − (dxz + dyz)/2 − dz² is −0.01, with z along the axis of Vzz. These counts move charge from anions to cations, so they compare only between sites with like neighbours, and to about 0.03 electron. A positive imbalance makes Vzz more positive, but uneven p orbitals, which aren't counted, often outweigh it.", "At Y, Mg1, Mg2 and Mg3, a coarser mesh of k-points may change the gradient by up to a quarter, or by 0.04 × 10²¹ V/m² where it is small."]}, "run_times": {"this_property": ["r²SCAN single point with electric field gradients, 2 runs (13 atoms): 9 s (500 k-points) and 16 s (1,029 k-points) on 16 vCPUs.", "r²SCAN single point (13 atoms, 500 k-points): 21 s on 16 vCPUs (Intel Xeon).", "Together these used 12 vCPU-minutes."]}}